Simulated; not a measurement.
{"step": "Mo(acac)* + O* → Mo* + CH3C(O)2CHC(CH3)O*", "abbreviations": {"acac": "acetylacetonate, C5H7O2"}, "face": "Mo(111)", "about": "Part of a network of reactions for the thermal atomic layer deposition of Mo on itself. The slab was cut from the crystal at rev-vdW-DF2's lattice (a = 3.149 Å), and is 9.7 Å thick, with its lowest 50% of atoms held. In rev-vdW-DF2 its surface energy is 8% above that of the lowest face that was tried, (110). In rev-vdW-DF2's tests of this slab with Cl, CO and an adatom, a finer k-mesh than the energies' moved an energy of adsorption by up to 0.03 eV (1.5%), a wider cell (where the site was the same) by 0.010 eV (0.6%), and more held layers by 0.06 eV (3.7%), where the percentages are of those energies' mean size.", "method": "Plane-wave PAW DFT in our DFT code. rev-vdW-DF2 made the structures and vibrations, from starts that learned potentials proposed, and r²SCAN+rVV10, optB88-vdW and RPBE are single points on those structures. optB88-vdW is close kin to rev-vdW-DF2, so their agreement shows little, and RPBE has no dispersion, so it binds large fragments too weakly. A star marks what is adsorbed. Each fragment is alone in its cell on a clean face, where a film that grows is crowded and rough. Energies are electronic, with no zero-point energy unless they say so. The slab is Mo84, with its lowest 42 atoms held, in a cell of 1.20 nm² by 27.5 Å, with a dipole correction. Its k-mesh is 2×2 shifted for structures and 3×3 shifted for energies, which are extrapolated from a Gaussian smearing of 0.2 eV. Each energy had a search for lower electronic states. rev-vdW-DF2's also tested for a magnet, and the other methods have spin only where it found one. Wavenumbers are with the slab held still, so by the reduced mass the stretch of a bond to one of its atoms is too low, by up to about half where that atom is much the lighter. Reactants and products are each at their lowest found, and apart, from runs that aren't among those timed here. Atoms count as bonded within 1.22 times the sum of their covalent radii plus 0.1 Å, and hollows of different stacking aren't told apart.", "search": "The learned potential PET-MAD began 64 scans, and refined the lowest, which it also tried at 24 other places. Another learned potential climbed from 32 copies of the lowest tops. DFT tried 3 of the lowest paths, and a lower one may exist. Moves between sites and conformers are taken to be faster than the step. One calculator jumped between all these structures, which is the likely cause of any warning on its trajectory's energy.", "known_errors": ["Against 15 barriers of small molecules on Ru, Rh, Ir and NiAl, derived from measurements (three are those of functionals that match molecular beams, one of them RPBE), the mean absolute error was 0.41 eV (46% of the mean size) in rev-vdW-DF2, 0.50 (55%) in r²SCAN+rVV10, 0.35 (39%) in optB88-vdW and 0.16 (18%) in RPBE. On average rev-vdW-DF2 put the 7 from the gas 0.56 eV (77%) too low, the 5 splittings on the surface 0.29 eV (31%) too low and the 3 recombinations 0.28 eV (22%) too high. In rev-vdW-DF2, 29 differences between them of over 0.2 eV (0.87 on average) were 58% off, and 86% had the right sign. So rev-vdW-DF2 missed our pass mark (0.2 eV and 25%, with differences under 50% off and 85% right in sign). RPBE met it. Trends between faces are barely tested. No measured case had a halogen, a precursor or a large ligand, or was on Mo or a silicide.", "In all 26 whole reactions that were checked against tabulated enthalpies (of metal halides, carbonyls and RuO₄), all four methods put the way from the gaseous precursor to the film too far uphill, by a mean 1.6 to 1.9 eV a molecule (47% to 57% of the mean size). Their spread doesn't show this error, and how it's shared among the steps is unknown.", "A random 162 steps were searched again on PET-MAD alone, about three times as hard and from another seed. In rev-vdW-DF2 its top was over 0.1 eV lower (about 14% of a typical barrier) in 24, and that much higher in 11. Only 10 of the lower ones were converged saddles that lead to the products, and those were at most 0.5 eV lower.", "As a test of the program alone, VASP made r²SCAN+rVV10 single points on the same structures for 1099 steps of smaller fragments without spin. Its barriers differed from our DFT code's by a mean 0.004 eV (0.6% of their mean size), and by at most 0.03."], "outcome": "The top is a saddle that was converged on DFT's forces, with a negative curvature along its mode. DFT relaxations from its two sides gave the structures before and after it. Those could stop at 0.05 eV/Å, so either may be a shelf and no true minimum. It's the highest point of a path of several stages, not all of which DFT followed.", "top_above_the_reactants_eV": {"rev-vdW-DF2": 1.72, "r²SCAN+rVV10": 1.76, "optB88-vdW": 1.6, "RPBE": 1.48, "range": "0.28 eV, 17% of their mean size (0.16 eV without RPBE)"}, "reaction_energy_eV": {"rev-vdW-DF2": 0.67, "r²SCAN+rVV10": 0.67, "optB88-vdW": 0.59, "RPBE": 0.49, "range": "0.18 eV, 30% of their mean size (0.08 eV without RPBE)", "signs": "agree"}, "rates": {"about": "By transition-state theory, at kT/h over the highest in free energy of the top and the two sides, with no tunnelling, diffusion or count of equivalent paths. Where two fragments meet, a constant is per site, and is to be multiplied by both coverages. The adsorbate's atoms vibrate harmonically on a rigid slab, with imaginary modes and those under 50 cm⁻¹ raised to that, which understates the entropy of what is loosely bound.", "°C": [200, 300, 400], "forward": {"rev-vdW-DF2_zero_point_change_to_the_top_eV": 0.04, "rev-vdW-DF2_prefactor_over_the_top_at_300_°C_per_s": "2.7e+12", "log10_rate_constant_per_s": {"rev-vdW-DF2": [-6.3, -3.1, -0.8], "r²SCAN+rVV10": [-6.8, -3.4, -1.1], "optB88-vdW": [-5.1, -2.0, 0.1], "RPBE": [-3.8, -1.0, 1.0], "range": [3.0, 2.4, 2.1], "range_without_RPBE": [1.7, 1.4, 1.2]}}, "backward": {"rev-vdW-DF2_zero_point_change_to_the_top_eV": -0.01, "rev-vdW-DF2_prefactor_over_the_top_at_300_°C_per_s": "8.0e+12", "log10_rate_constant_per_s": {"rev-vdW-DF2": [1.7, 3.7, 5.1], "r²SCAN+rVV10": [1.3, 3.3, 4.8], "optB88-vdW": [2.2, 4.1, 5.4], "RPBE": [2.4, 4.3, 5.6], "range": [1.1, 1.0, 0.8], "range_without_RPBE": [0.9, 0.8, 0.6]}}}, "in_rev-vdW-DF2": {"apart": {"Mo(acac)*": "Mo to 7 Mo; C to 1 Mo (×2); O to 1 Mo (×2); C to 2 Mo", "O*": "O to 4 Mo", "Mo*": "Mo to 7 Mo", "CH3C(O)2CHC(CH3)O*": "C to 1 Mo (×2); H to 1 Mo; C to 2 Mo; O to 2 Mo (×2); O to 1 Mo"}, "along_the_path": {"before": {"eV_against_the_top_on_the_structures_mesh": -0.14, "parting_Mo1–O7_Å": 2.39, "forming_C10–O16_Å": 1.46, "bonded": "Mo to 7 Mo; C to 1 Mo (×3); H to 1 Mo; O to 1 Mo (×2); O to 2 Mo"}, "top": {"eV_against_the_top_on_the_structures_mesh": 0.0, "parting_Mo1–O7_Å": 2.97, "forming_C10–O16_Å": 1.45, "bonded": "Mo to 7 Mo; C to 1 Mo (×3); O to 1 Mo (×2); O to 2 Mo"}, "after": {"eV_against_the_top_on_the_structures_mesh": -0.34, "parting_Mo1–O7_Å": 3.88, "forming_C10–O16_Å": 1.47, "bonded": "Mo to 7 Mo; O to 2 Mo (×2); O to 1 Mo"}}, "at_the_top": {"bonds_to_the_slab_Å": {"Mo1–Mo(s)": [2.42, 2.6, 2.63, 2.7, 2.98, 3.02, 3.03], "C2–Mo(s)": [2.67], "C6–Mo(s)": [2.32], "O7–Mo(s)": [2.17], "C8–Mo(s)": [2.7], "O15–Mo(s)": [1.94], "O16–Mo(s)": [2.06, 2.16]}, "own_bonds_Å": {"C2–H3": 1.14, "C2–C6": 1.51, "C6–O7": 1.35, "C6–C8": 1.4, "C8–C10": 1.54, "C10–C11": 1.53, "C10–O15": 1.38, "C10–O16": 1.45}, "bader_charge_e": -1.91, "bader_charges_e": {"Mo1": -0.05, "C2": -0.05, "C6": 0.48, "O7": -1.13, "C8": -0.12, "C10": 0.99, "C11": 0.04, "O15": -1.08, "O16": -1.09}, "work_function_eV": {"clean": 4.27, "with_it": 3.8}, "d_band_centre_of_the_bonded_atoms_when_clean_eV": -0.16, "largest_move_of_a_slab_atom_Å": 0.22, "wavenumbers_cm-1": "107i 77 119 120 123 143 180 196 206 225 233 261 275 295 347 360 450 486 526 565 602 660 751 782 845 887 930 972 999 1038 1061 1107 1162 1292 1339 1347 1372 1424 1428 1433 1460 2476 2951 2964 3030 3035 3041 3050", "structure_Å": "Mo1 0.00 0.00 0.84; C2 3.67 3.35 2.68; H3 4.48 3.32 1.87; H4 3.86 4.22 3.32; H5 3.86 2.41 3.23; C6 2.28 3.32 2.10; O7 1.93 2.14 1.55; C8 1.48 4.47 2.10; H9 1.94 5.33 2.59; C10 -0.06 4.50 2.17; C11 -0.44 4.95 3.59; H12 -0.04 4.24 4.33; H13 -1.54 4.95 3.66; H14 -0.06 5.95 3.80; O15 -0.63 3.27 1.91; O16 -0.68 5.46 1.27; Mo(s) 0.02 0.08 -1.58; Mo(s) 1.70 2.05 -0.61; Mo(s) -2.54 0.55 -0.69; Mo(s) 0.88 -2.41 -0.69; Mo(s) -1.64 -1.86 0.06; Mo(s) -0.87 2.40 0.20; Mo(s) 2.55 -0.46 0.07; Mo(s) 3.29 4.05 0.14; Mo(s) -1.63 4.96 -0.61; Mo(s) 0.08 6.93 0.04"}}, "run_times": ["a search for a fragment's poses with the learned potential PET-MAD (99 atoms): 2,124 s on 16 vCPUs (Intel Xeon).", "a search for a step's saddles with the learned potential PET-MAD (100 atoms): 5,373 s on 16 vCPUs (AMD EPYC).", "rev-vdW-DF2 search for a saddle and its ends in our DFT code, with the learned potential PET-MAD choosing the steps (100 atoms): 24,542 s on 16 vCPUs (Intel Xeon).", "rev-vdW-DF2 relaxation of a slab in our DFT code (84 atoms): 71 s on 16 vCPUs (Intel Xeon).", "rev-vdW-DF2 single point on a slab in our DFT code, with a search for lower electronic states, 3 runs (84 to 100 atoms): 73 to 595 s each on 16 vCPUs (AMD EPYC, Intel Xeon).", "r²SCAN+rVV10 single point on a slab in our DFT code, with a search for lower electronic states, 2 runs (84 to 100 atoms): 220 to 402 s each on 16 vCPUs (AMD EPYC, Intel Xeon).", "optB88-vdW single point on a slab in our DFT code, with a search for lower electronic states, 2 runs (84 to 100 atoms): 70 to 120 s each on 16 vCPUs (AMD EPYC).", "RPBE single point on a slab in our DFT code, with a search for lower electronic states, 2 runs (84 to 100 atoms): 80 to 150 s each on 16 vCPUs (AMD EPYC, Intel Xeon).", "searches for saddles and their ends with a learned potential, and not DFT (100 atoms): 37 s on one shared H100.", "rev-vdW-DF2 force constants of an adsorbate by finite differences in our DFT code, 3 runs (100 atoms): 1,162 to 2,697 s each on 16 vCPUs (AMD EPYC, Intel Xeon)."]}